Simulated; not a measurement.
{"formula": "HfCoIn5", "space_group": "P4/mmm", "property": "relaxed structure and formation energy", "method": {"name": "r²SCAN", "program": "dft", "known_error": "On alloys and other crystals with few anions or none in our tests, it missed measured formation enthalpies by 0.05 eV per atom and volumes by 1.5% on average. Its competing phases and elements may have used any of our builds. Put on one zero, their energies agreed within 0.13 meV per atom in nine of ten, but about one magnetic run in fifty ended in another state."}, "notes": ["A learned potential took the relaxation's first steps, and DFT finished it. No distortion of lower symmetry was looked for, except any that an order of spins or orbitals brings, so the crystal may be unstable against one.", "The hull is built from a list of measured and predicted phases of these elements, in the same method. Most of those were relaxed by a learned potential and then loosely by DFT, which in a few left the potential's cell as it was.", "In our tests the cohesive energies of 22 transition metals missed by 0.4 eV per atom on average, and a compound carries its elements' errors in proportion.", "The states at the Fermi level are averaged over about 0.1 eV.", "A label such as In1 counts that element's sites, in the structure's order.", "The formation energy is relative to hcp Hf, ferromagnetic fcc Co (lower in r²SCAN than its usual form) and tetragonal In.", "Our list of phases has no other structure of this formula, so none was compared.", "r²SCAN puts the magnetic metals Cr, Fe and Co too low in energy beside many of their compounds, so one that has been made can seem unstable, most of all where that element is among its competing phases. In our tests, the formation energies of CoSb, Co₂P, Zr₂Co, HfCo₂, FeGe, FeSi and Cr₃Si lay about 0.1 to 0.2 eV per atom above measured ones, but those of Pt's alloys with Cr or Fe (CrPt₃, FePt, FePt₃ and Fe₃Pt) lay about as far below."], "structure": {"cell": {"a": 4.468, "c": 7.254}, "sites": [["Hf", "1a", 0, 0, 0], ["Co", "1b", 0, 0, 0.5], ["In", "1c", 0.5, 0.5, 0], ["In", "4i", 0, 0.5, 0.3008]], "relaxed_in": "r²SCAN", "before_relaxation": {"source": "a calculated one from the Alexandria database", "space_group": "P4/mmm", "cell": {"a": 4.522, "c": 7.276}, "sites": [["Hf", "1a", 0, 0, 0], ["Co", "1b", 0, 0, 0.5], ["In", "1c", 0.5, 0.5, 0], ["In", "4i", 0, 0.5, 0.299]]}}, "values": {"formation_energy_eV_per_atom": -0.071, "energy_above_hull_meV_per_atom": 87, "cohesive_energy_eV_per_atom": 3.37, "band_gap_eV": 0.0, "states_at_fermi_level_per_eV_per_atom": 0.4, "unenhanced_sommerfeld_coefficient_mJ_per_K2_per_mol_of_atoms": 0.94, "density_g_per_cm3": 9.31, "volume_Å3_per_atom": 20.68, "magnetic_order": "none", "formation_energy_with_spin_orbit_eV_per_atom": -0.074, "band_gap_with_spin_orbit_eV": 0.0, "states_at_fermi_level_with_spin_orbit_per_eV_per_atom": 0.41, "dimensions_of_bonding": 3, "is_polar": false, "nearest_neighbours_Å": {"Co–In": 2.66, "In–In": 2.89, "Hf–In": 3.12}, "neighbours": {"Hf": "12 In (8 at 3.12 and 4 at 3.16 Å)", "Co": "8 In at 2.66 Å [cube]", "In1": "8 In at 3.12 Å and 4 Hf at 3.16 Å [cuboctahedron]", "In2": "2 Co at 2.66 Å, 7 In (1 at 2.89, 2 at 3.12 and 4 at 3.16 Å) and 2 Hf at 3.12 Å"}, "shortest_distances_of_other_pairs_Å": {"Hf–Co": 3.63}, "lowest_mixture_of_other_formulas": [{"formula": "In", "space_group": "Cmce", "share_of_atoms": 0.464, "formation_energy_eV_per_atom": -0.019, "lies_below_the_elements_reference": true, "structure_is_by_analogy": true}, {"formula": "Co2HfIn", "space_group": "Fm-3m", "share_of_atoms": 0.286, "formation_energy_eV_per_atom": -0.302, "structure_is_from": "the Materials Project"}, {"formula": "Hf2In5", "space_group": "P4/mbm", "share_of_atoms": 0.25, "formation_energy_eV_per_atom": -0.251, "structure_is_from": "the Materials Project"}], "energy_above_that_mixture_meV_per_atom": 87}, "notes_on_the_results": {"notes": ["The values with spin–orbit coupling rest on a further run, with no atom moved. All the others leave it out. The coupling's change in the states at the Fermi level is only rough, above all near a band's edge, since its tetrahedra aren't corrected for the bands' curvature.", "The relaxed crystal is itself among the listed phases, one built by analogy with a form of HfCoGa₅.", "No lower state came from starting with parallel or opposed spins. The first, coarse run had moments, which died in the relaxation."]}, "run_times": {"relaxation_and_ground_state": ["The learned potential PET-OMat, first guess at the structure, which DFT may not use (7 atoms): 7 s on 4 vCPUs (Intel Xeon).", "r²SCAN single point, 10 runs: from 10 s (7 atoms, 294 k-points, light settings) to 80 s (14 atoms, 147 k-points, spin-polarised, light settings) on 4 vCPUs (Intel Xeon), summing to 5.2 min.", "r²SCAN single point, 2 runs (14 atoms, spin-polarised, light settings): 12 s (196 k-points) and 29 s (192 k-points) on 16 vCPUs.", "r²SCAN relaxation, 2 runs (7 atoms, 256 k-points, spin-polarised, 5 steps): 8 to 14 s each on 16 vCPUs.", "r²SCAN single point with band energies (7 atoms, 294 k-points, bands at 160 k-points): 21 s on 4 vCPUs (Intel Xeon).", "r²SCAN single point with density of states (7 atoms, 128 k-points, 1,024-point k-mesh for the density of states): 17 s on 4 vCPUs (Intel Xeon).", "r²SCAN+SOC single point with density of states (7 atoms, 128 k-points, 1,024-point k-mesh for the density of states): 13 s on 16 vCPUs (AMD EPYC).", "Together these used 44 vCPU-minutes."]}}